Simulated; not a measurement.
{"formula": "NaTl2F7", "space_group": "R-3m", "property": "Bader charges", "method": {"name": "r²SCAN, with Bader's analysis of the density", "program": "our DFT code", "known_error": "In our tests on over 100 crystals, our DFT code's and VASP's mean charges of an element differed by 0.01 e in the median, and by about 0.3 e at most, in perchlorates, where our DFT code's match a calculation with all the electrons."}, "notes": ["Sites are numbered by element in the order of the structure's list, and are given only where an element's atoms differ by 0.05 e or more.", "A Bader charge is not an oxidation state: in a salt it's usually smaller, and in an alloy it also counts how the atoms share the space.", "Our own script averages the atoms' charges, and gives any maximum of the density on a bond between two like atoms of a non-metal or metalloid to those atoms.", "The values leave out spin–orbit coupling.", "The remaining notes are on the crystal's structure and ground state.", "The gap of a halide in r²SCAN is typically 25 to 35% too narrow, by our tests."], "structure": {"cell": {"a": 3.924, "c": 30.933}, "sites": [["Na", "3a", 0, 0, 0], ["Tl", "6c", 0, 0, 0.4309], ["F", "3b", 0, 0, 0.5], ["F", "6c", 0, 0, 0.0781], ["F", "6c", 0, 0, 0.2185], ["F", "6c", 0, 0, 0.363]], "relaxed_in": "r²SCAN", "starting_structure": "a calculated one from the Alexandria database"}, "values": {"mean_charges_e": {"Na": 0.92, "Tl": 1.99, "F": -0.7}, "charges_of_unlike_sites_e": {"F1": -0.66, "F2": -0.72, "F3": -0.69, "F4": -0.71}, "mean_basin_volumes_Å3": {"Na": 8.4, "Tl": 14.2, "F": 14.3}}, "ground_state": {"method": "r²SCAN", "program": "our DFT code", "energy_above_hull_meV_per_atom": 28, "magnetic_order": "none"}, "run_times": {"this_property": ["Our DFT code, r²SCAN single point with Bader charges (10 atoms, 392 k-points): 13 s on 4 vCPUs (Intel Xeon)."]}}